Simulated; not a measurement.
{"formula": "PaCoAl", "space_group": "P-62m", "property": "electric field gradients and quadrupole couplings", "method": {"name": "r²SCAN", "program": "dft", "known_error": "In our tests on 74 crystals, 83 quadrupole couplings of various elements lay typically 10% from the measured ones, and within 25% four times in five, though small ones can be far off."}, "notes": ["The gradients are for atoms at rest. Vzz is the tensor's principal value of largest size. A coupling is the size of eQVzz/h, for the isotope's tabulated quadrupole moment Q (Stone, IAEA, INDC(NDS)-0833, 2021). A site's number counts its element's sites in the structure's order.", "Spin–orbit coupling is left out, which can move the gradients at and beside Pa. In our tests it moved some heavy elements' by next to nothing, and Bi's in Bi₂Se₃ by over half.", "The remaining notes are on the crystal's structure and ground state.", "Few compounds of Pa have been made, so a missing competing phase is likelier than usual.", "DFT can miss strong correlation in the 5f bands of protactinium, so the real states at the Fermi level may be quite different."], "caution": "Some of these results are doubtful; see the notes after them.", "structure": {"cell": {"a": 6.706, "c": 3.953}, "sites": [["Pa", "3f", 0.4219, 0, 0], ["Co", "1a", 0, 0, 0], ["Co", "2d", "1/3", "2/3", 0.5], ["Al", "3g", 0.7672, 0, 0.5]], "relaxed_in": "r²SCAN", "starting_structure": "a guess, made by putting other elements into another crystal's structure, and relaxing or resizing it with learned potentials"}, "values": {"sites": {"Pa": {"Vzz_1e21_V_per_m2": null}, "Co1": {"Vzz_1e21_V_per_m2": -0.46, "asymmetry": 0.0, "isotope": "59Co", "quadrupole_coupling_size_MHz": 4.68, "highest_NQR_line_MHz": 1.0}, "Co2": {"Vzz_1e21_V_per_m2": 8.83, "asymmetry": 0.0, "isotope": "59Co", "quadrupole_coupling_size_MHz": 89.7, "highest_NQR_line_MHz": 19.2}, "Al": {"Vzz_1e21_V_per_m2": -0.83, "asymmetry": 0.16, "Vzz_axis": "along c", "isotope": "27Al", "quadrupole_coupling_size_MHz": 2.95, "highest_NQR_line_MHz": 0.882}}}, "ground_state": {"method": "r²SCAN", "program": "dft", "energy_above_hull_meV_per_atom": 0, "magnetic_order": "none"}, "notes_on_the_results": {"notes": ["In 10²¹ V/m², Vzz comes out as −42.1 (asymmetry 0.94) at Pa. That isn't given as a value, since the f shell may be partly filled, and this calculation can't be relied on for which of its orbitals are filled.", "By Löwdin's projections, Al's p orbital along the axis of Vzz holds 0.76 electrons, and the two across it 0.72 each on average. These counts move charge from anions to cations, so they compare only between sites with like neighbours, and to about 0.03 electron. In our tests an imbalance of under 0.2 electron followed the gradient poorly.", "At Co1 and Co2, a coarser mesh of k-points may change the gradient by up to a quarter, or by 0.04 × 10²¹ V/m² where it is small.", "Where the asymmetry is near 1, Vzz's sign and axis say little."]}, "run_times": {"this_property": ["r²SCAN single point with electric field gradients (9 atoms, 3,024 k-points): 71 s on 16 vCPUs (Intel Xeon).", "r²SCAN single point with electric field gradients (9 atoms, 1,600 k-points): 3.5 min on 4 vCPUs (Intel Xeon).", "r²SCAN single point (9 atoms, 832 k-points): 1.9 min on 4 vCPUs (Intel Xeon).", "Together these used 40 vCPU-minutes."]}}